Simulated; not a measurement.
{"formula": "EuCd2", "space_group": "Imma", "property": "electric field gradients and quadrupole couplings", "method": {"name": "r²SCAN", "program": "dft", "known_error": "In our tests on 74 crystals, none a known magnet or with a U, 83 quadrupole couplings lay typically 10% from the measured ones, but small ones can be far off, and in four salts with nearly degenerate d orbitals Fe's Mössbauer splittings were mostly 1.6 to 3 times too large."}, "notes": ["The gradients are for atoms at rest. Vzz is the tensor's principal value of largest size. A coupling is the size of eQVzz/h, for the isotope's tabulated quadrupole moment Q (Stone, IAEA, INDC(NDS)-0833, 2021).", "Spin–orbit coupling is left out, which can move the gradients at and beside Eu. In our tests it moved some heavy elements' by next to nothing, and Bi's in Bi₂Se₃ by over half.", "We haven't compared a gradient at Eu with measurement, so the known error doesn't cover it.", "The gradients are those of the magnetic state, whose order, uneven filling of the orbitals or slight distortion can give a site a gradient or an asymmetry that the structure's symmetry forbids. Where it makes a site's atoms differ, the largest is given. An NQR line leaves out the hyperfine field of that order, which would split it.", "The remaining notes are on the crystal's structure and ground state.", "r²SCAN puts Eu's filled 4f levels too high, which narrows the gap of a compound of divalent Eu or closes it, and its volume can be 5% too small.", "r²SCAN can choose the wrong magnetic order in a metal."], "caution": "Some of these results are doubtful; see the notes after them.", "values": {"sites": {"Eu": {"Vzz_1e21_V_per_m2": 2.18, "asymmetry": 0.3, "Vzz_axis": "along c", "isotope": "151Eu", "quadrupole_coupling_size_MHz": 47.7, "highest_NQR_line_MHz": 14.1}, "Cd": {"Vzz_1e21_V_per_m2": 8.22, "asymmetry": 0.31}}}, "structure": {"cell": {"a": 5, "b": 7.787, "c": 8.435}, "sites": [["Eu", "4e", 0, 0.25, 0.0405], ["Cd", "8h", 0, 0.0492, 0.6656]], "relaxed_in": "r²SCAN", "starting_structure": "a calculated one from the Materials Project"}, "ground_state": {"method": "r²SCAN", "program": "dft", "energy_above_hull_meV_per_atom": 0, "magnetic_order": "antiferromagnetic", "kind_of_order_is_decided_in_this_method": false}, "notes_on_the_results": {"notes": ["At Cd, a coarser mesh of k-points may change the gradient by up to a quarter, or by 0.04 × 10²¹ V/m² where it is small.", "The remaining notes are on the crystal's structure and ground state.", "The magnetic order is undecided, since the lowest states are too close to rank with confidence."]}, "run_times": {"this_property": ["r²SCAN single point with electric field gradients, 2 runs (6 atoms, spin-polarised): 76 s (1,215 k-points) and 2.8 min (2,592 k-points) on 16 vCPUs (AMD EPYC)."]}}